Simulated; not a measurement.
{"formula": "MoRh4Pt7", "space_group": "P-1", "property": "orbital make-up of the electronic states", "method": {"name": "r²SCAN, with Löwdin's projections of the states", "program": "our DFT code", "known_error": "In our tests on 61 crystals, our DFT code and VASP agreed within 0.05 eV on a centre and 1 point on a share nine times in ten, but another choice of orbitals often changes a share by 10 to 60% of itself, and typically moves a centre by 0.1 eV, or by 0.3 for an early metal's d and 0.7 for a metal's p."}, "notes": ["Our DFT code projects the states on free atoms' orbitals, made orthogonal by Löwdin's method, and our own script averages over energy, so counts and shares are approximate.", "A shell's centre is the mean energy of the middle 80% of its filled states, over all its element's atoms, and its marks are the means around their 10% and 90% points. Its count includes its share of the bonds, so a formally empty shell has one too.", "Energies are from the Fermi level, and states are counted down to −12 eV, or −17 for Mo 4d. A shell may have gaps between its marks, so its centre is a mean and needn't be a level. Weight in a distant band can pull a mark far out, and the centre too.", "Densities of states are of both spins, and are converged to about 5%, except beside narrow peaks and in dips. Those at the Fermi level are averaged over about 0.1 eV, so beside a steep edge they take in its tail.", "The rest of the states lies in shells that aren't named, such as most elements' outer s, or in no orbital, as between the atoms. Most metals' empty p shells aren't projected on, so their neighbours' counts and shares take in part of that weight.", "These states are calculated without spin–orbit coupling, which would split Pt 5d."], "values": {"filled_shells": {"Mo 4d": {"electrons_per_atom": 5.1, "centre_eV": -3.48, "lower_mark_eV": -6.5, "upper_mark_eV": -0.6}, "Rh 4d": {"electrons_per_atom": 8.2, "centre_eV": -2.79, "lower_mark_eV": -5.7, "upper_mark_eV": -0.6}, "Pt 5d": {"electrons_per_atom": 8.9, "centre_eV": -3.85, "lower_mark_eV": -6.3, "upper_mark_eV": -1.0}}, "states_at_the_fermi_level_per_eV_per_atom": 1.28, "mean_states_per_eV_per_atom_in_ranges_from_the_fermi_level": {"−1.5 to 0 eV": 1.13, "−0.3 to 0 eV": 1.21, "0 to 0.3 eV": 1.31, "0 to 1.5 eV": 0.86}, "shares_at_the_fermi_level_percent": {"Pt 5d": 44, "Rh 4d": 44, "Mo 4d": 7, "the rest": 5}, "states_at_the_fermi_level_per_eV_per_atom_of_its_element": {"Mo 4d": 1.11, "Rh 4d": 1.69, "Pt 5d": 0.97}}, "structure": {"cell": {"a": 4.777, "b": 5.493, "c": 7.276, "alpha": 100.92, "beta": 108.99, "gamma": 90.03}, "sites": [["Mo", "1a", 0, 0, 0], ["Rh", "2i", 0.1685, 0.4137, 0.6626], ["Rh", "2i", 0.3333, 0.8341, 0.3288], ["Pt", "1c", 0, 0.5, 0], ["Pt", "2i", 0.1602, 0.9178, 0.6662], ["Pt", "2i", 0.3271, 0.3319, 0.3287], ["Pt", "2i", 0.4992, 0.7527, 1]], "relaxed_in": "r²SCAN", "starting_structure": "a calculated one from the Alexandria database"}, "ground_state": {"method": "r²SCAN", "program": "our DFT code", "energy_above_hull_meV_per_atom": 43, "magnetic_order": "none"}, "notes_on_the_results": {"notes": ["Within 1.5 eV of the Fermi level the density of states, per eV and atom and averaged over about 0.1 eV, is highest (1.33) at +0.20 eV. Within 1.5 eV of the Fermi level it is lowest (0.38) at the upper end of that range."]}, "run_times": {"this_property": ["Our DFT code, r²SCAN single point with density of states (12 atoms, 336 k-points, 1,800-point k-mesh for the density of states): 2.5 min on 16 vCPUs (Intel Xeon)."]}}